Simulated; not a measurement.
{"formula": "Cu2MnIn", "space_group": "Fm-3m", "property": "orbital make-up of the electronic states", "method": {"name": "r²SCAN, with Löwdin's projections of the states", "program": "our DFT code", "known_error": "In our tests on 61 crystals, our DFT code and VASP agreed within 0.05 eV on a centre and 1 point on a share nine times in ten, but another choice of orbitals often changes a share by 10 to 60% of itself, and typically moves a centre by 0.1 eV, or by 0.3 for an early metal's d and 0.7 for a metal's p."}, "notes": ["Our DFT code projects the states on free atoms' orbitals, made orthogonal by Löwdin's method, and our own script averages over energy, so counts and shares are approximate.", "A shell's centre is the mean energy of the middle 80% of its filled states, over all its element's atoms, and its marks are the means around their 10% and 90% points. Its count includes its share of the bonds, so a formally empty shell has one too.", "Energies are from the Fermi level, and states are counted down to −12 eV, or −17 for In 5s and In 5p. A shell may have gaps between its marks, so its centre is a mean and needn't be a level. Weight in a distant band can pull a mark far out, and the centre too.", "Densities of states are of both spins, and are converged to about 5%, except beside narrow peaks and in dips. Those at the Fermi level are averaged over about 0.1 eV, so beside a steep edge they take in its tail.", "The rest of the states lies in shells that aren't named, such as most elements' outer s, or in no orbital, as between the atoms. Most metals' empty p shells aren't projected on, so their neighbours' counts and shares take in part of that weight.", "These states are calculated without spin–orbit coupling, which would split In 5p.", "The remaining notes are on the crystal's structure and ground state.", "r²SCAN can give a metal moments that are too large, or that the real one lacks, and can choose the wrong order."], "structure": {"cell": {"a": 6.171}, "sites": [["Cu", "8c", 0.25, 0.25, 0.25], ["Mn", "4a", 0, 0, 0], ["In", "4b", 0.5, 0.5, 0.5]], "relaxed_in": "r²SCAN", "starting_structure": "a measured one from the Crystallography Open Database"}, "values": {"filled_shells": {"Cu 3d": {"electrons_per_atom": 9.7, "centre_eV": -3.43, "lower_mark_eV": -4.4, "upper_mark_eV": -2.5}, "Mn 3d": {"electrons_per_atom": 5.6, "centre_eV": -3.29, "lower_mark_eV": -4.7, "upper_mark_eV": -1.4}, "In 5s": {"electrons_per_atom": 1.3, "centre_eV": -6.67, "lower_mark_eV": -9.0, "upper_mark_eV": -1.8}, "In 5p": {"electrons_per_atom": 3.1, "centre_eV": -3.5, "lower_mark_eV": -6.6, "upper_mark_eV": -0.7}}, "states_at_the_fermi_level_per_eV_per_atom": 0.34, "mean_states_per_eV_per_atom_in_ranges_from_the_fermi_level": {"−1.5 to 0 eV": 0.38, "−0.3 to 0 eV": 0.35, "0 to 0.3 eV": 0.3, "0 to 1.5 eV": 0.33}, "shares_at_the_fermi_level_percent": {"Mn 3d": 36, "In 5p": 26, "Cu 3d": 12, "In 5s": 4, "the rest": 22}, "states_at_the_fermi_level_per_eV_per_atom_of_its_element": {"Cu 3d": 0.079, "Mn 3d": 0.49, "In 5s": 0.052, "In 5p": 0.35}}, "ground_state": {"method": "r²SCAN", "program": "our DFT code", "energy_above_hull_meV_per_atom": 25, "magnetic_order": "ferromagnetic"}, "notes_on_the_results": {"notes": ["Within 1.5 eV of the Fermi level the density of states, per eV and atom and averaged over about 0.1 eV, is highest (0.77) at the upper end of that range. Within 1.5 eV of the Fermi level it is lowest (0.25) at +0.45 eV."]}, "run_times": {"this_property": ["Our DFT code, r²SCAN single point with density of states, 2 runs (4 atoms, 18×18×18 k-mesh for the density of states, spin-polarised): 25 s (10×10×10 k-mesh) and 37 s (15×15×15 k-mesh) on 4 vCPUs (AMD EPYC)."]}}